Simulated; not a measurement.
{"formula": "NaSrBiCl6", "space_group": "P-31c", "property": "spin–orbit splittings at the band edges", "method": {"name": "r²SCAN with spin–orbit coupling", "program": "dft", "known_error": "In our tests on 11 semiconductors with no atom heavier than tellurium, r²SCAN's split-off energies were typically 5% under the measured ones (in Carrier and Wei, arXiv:cond-mat/0403409), while its gaps are usually too narrow, and its spin splittings have had only one test against measurement (Sakano et al., arXiv:1205.3005)."}, "notes": ["The bands, and so the gap, were made self-consistent with spin–orbit coupling, with no atom moved.", "The crystal has an inversion, which with time reversal keeps every level twofold, so no band's spins are split.", "Coordinates of k are in the reciprocal axes of the conventional cell.", "The remaining notes are on the crystal's structure and ground state.", "Without spin–orbit coupling, the gap in r²SCAN+rVV10 of a compound of Pb, Bi or Po can be far wider than the real one, as it is in PbTe and Bi₂Te₃.", "With spin–orbit coupling a gap in r²SCAN+rVV10 is usually too narrow, so it needn't be nearer the real one than the gap without."], "structure": {"cell": {"a": 7.156, "c": 11.829}, "sites": [["Na", "2b", 0, 0, 0], ["Sr", "2c", "1/3", "2/3", 0.25], ["Bi", "2d", "2/3", "1/3", 0.25], ["Cl", "12i", 0.0177, 0.3488, 0.6228]], "relaxed_in": "r²SCAN+rVV10", "starting_structure": "a calculated one from the Alexandria database"}, "values": {"r²SCAN_gap_without_the_coupling_eV": 4.6, "r²SCAN_gap_with_the_coupling_eV": 3.46, "valence_top_at": "near k = (0, 0, 0.33)", "conduction_bottom_at": "Γ", "valence_spin_splitting_meV": 0, "valence_spin_splitting_coefficient_α_eV_Å": 0, "conduction_spin_splitting_meV": 0, "conduction_spin_splitting_coefficient_α_eV_Å": 0}, "ground_state": {"method": "r²SCAN+rVV10", "program": "dft", "energy_above_hull_meV_per_atom": 38, "magnetic_order": "none"}, "notes_on_the_results": {"notes": ["Without the coupling, neither edge is a threefold level that lies clear of the other bands, so no split-off energy is given."]}, "run_times": {"this_property": ["r²SCAN single point, 2 runs (18 atoms): 22 s (32 k-points) and 37 s (81 k-points) on 4 vCPUs (Intel Xeon).", "r²SCAN single point with band energies (18 atoms, 32 k-points, bands at 25 k-points): 6 s on 16 vCPUs (Intel Xeon).", "r²SCAN single point with band energies (18 atoms, 32 k-points, bands at 10 k-points): 33 s on 4 vCPUs (Intel Xeon).", "r²SCAN+SOC single point with band energies (18 atoms, 32 k-points, with a search for the band edges over many further k-points): 20 s on 16 vCPUs (Intel Xeon).", "Together these used 13 vCPU-minutes."]}}